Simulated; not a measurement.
{"series": "Metals through graphene with a divacancy whose 4 rim atoms are replaced by N", "what_changes": "the metal", "about": "These values are gathered from the members' own records, and the series may have further members that aren't given here. A pair of members is compared in the methods that have both. The methods disagree on it if two put it in opposite orders, each by more than any stated margin, and it's otherwise too close to tell if one is within that margin. Signs are counted likewise. A percentage is null where the mean size is within the margin. Agreement between methods doesn't show that they're right.", "quantities": [{"quantity": "the barrier for one neutral atom to pass through, from where it lands on the upper face (0 where it falls into the opening; a low one can hide a deep trap, as it leaves out the energy to get away), in eV", "methods_and_checks": ["Plane-wave PAW DFT in our DFT code, on a neutral, free-standing sheet. r²SCAN+rVV10 (in TaS₂ and NbS₂, rev-vdW-DF2) relaxed the minima and paths, which the learned potential PET-MAD-S 1.6 proposed, and the other functionals are single points at its structures. The barriers are unchecked, as we found no measured one for a metal's passage through a known opening. Against related measurements, mostly on supported sheets or bulk crystals, r²SCAN+rVV10 missed two of our marks. Taking a top under the free atom's energy plus 0.3 eV as passable, it gave 4 of 5 reported outcomes (3 of them inferred with DFT's help), but not the only one that was blocked, Au at bilayer silica. For K on graphene it gave a binding 46% (0.46 eV) stronger, and a height just over 7% lower, than those on graphite, against marks of 25% and 7%. It met our marks on 6 bond lengths in graphene's holes (1.2% off on average; 4 are EXAFS fits of N-doped carbon powders) and on adatoms' sites and magnetism (5 of 6 right, but not Co's site). The search can miss a lower path or minimum. A second one, with other random starts and twice the effort, moved 5 of 58 random cases' barriers by over 0.1 eV: one down by 0.4 eV (53%), and four up by 8 to 14%. Another learned potential led DFT to a barrier over 0.1 eV lower in 2 of 27 (by 4 to 5%), and to such a deeper minimum in 1 of 28 (by 7% of its binding). Cells about twice as large moved 10 barriers by 0.05 eV on average (1.5% of their mean, but 45% of the smallest), and their binding energies by up to 7%, though the cases that depend most on the k-mesh weren't among them. In 4 cases VASP, on the same structures, differed by up to 0.02 eV in the barrier (at most 8%) and up to 0.13 eV in the binding energy (29% of that one)."], "members": [{"member": "Li", "note": "From above the atom relaxes as far as it does from below, so no barrier was found on the way in. What holds it back is the depth of its minimum. In r²SCAN+rVV10 the opening holds the atom 3.9 eV more tightly than the perfect sheet does, so getting away costs more than passing.", "r²SCAN+rVV10": 0.0}, {"member": "Na", "note": "In r²SCAN+rVV10 the opening holds the atom 2.7 eV more tightly than the perfect sheet does, so getting away costs more than passing.", "r²SCAN+rVV10": 1.01, "HSE06+rVV10": 0.99, "rev-vdW-DF2": 1.01, "RPBE": 1.12}, {"member": "Mg", "note": "From above the atom relaxes as far as it does from below, so no barrier was found on the way in. What holds it back is the depth of its minimum. In r²SCAN+rVV10 the opening holds the atom 6.0 eV more tightly than the perfect sheet does, so getting away costs more than passing.", "r²SCAN+rVV10": 0.0}, {"member": "Al", "note": "From above the atom relaxes as far as it does from below, so no barrier was found on the way in. What holds it back is the depth of its minimum. In r²SCAN+rVV10 the opening holds the atom 7.1 eV more tightly than the perfect sheet does, so getting away costs more than passing.", "r²SCAN+rVV10": 0.0}, {"member": "K", "r²SCAN+rVV10": 4.33, "HSE06+rVV10": 4.38, "rev-vdW-DF2": 4.03, "RPBE": 4.09}, {"member": "Ca", "note": "In r²SCAN+rVV10 the opening holds the atom 5.4 eV more tightly than the perfect sheet does, so getting away costs more than passing.", "r²SCAN+rVV10": 2.14, "HSE06+rVV10": 2.11, "rev-vdW-DF2": 2.06, "RPBE": 2.03}, {"member": "Sc", "note": "In r²SCAN+rVV10 the opening holds the atom 7.1 eV more tightly than the perfect sheet does, so getting away costs more than passing.", "r²SCAN+rVV10": 1.06, "HSE06+rVV10": 0.96, "rev-vdW-DF2": 1.1, "RPBE": 1.11}, {"member": "Ti", "note": "In r²SCAN+rVV10 the opening holds the atom 6.7 eV more tightly than the perfect sheet does, so getting away costs more than passing.", "r²SCAN+rVV10": 0.35, "HSE06+rVV10": 0.19, "rev-vdW-DF2": 0.45, "RPBE": 0.57}, {"member": "V", "note": "In r²SCAN+rVV10 the opening holds the atom 6.9 eV more tightly than the perfect sheet does, so getting away costs more than passing.", "r²SCAN+rVV10": 0.12, "HSE06+rVV10": 0.04, "rev-vdW-DF2": 0.19, "RPBE": 0.26}, {"member": "Cr", "note": "From above the atom relaxes as far as it does from below, so no barrier was found on the way in. What holds it back is the depth of its minimum. In r²SCAN+rVV10 the opening holds the atom 6.6 eV more tightly than the perfect sheet does, so getting away costs more than passing.", "r²SCAN+rVV10": 0.0}, {"member": "Mn", "note": "From above the atom relaxes as far as it does from below, so no barrier was found on the way in. What holds it back is the depth of its minimum. In r²SCAN+rVV10 the opening holds the atom 6.3 eV more tightly than the perfect sheet does, so getting away costs more than passing.", "r²SCAN+rVV10": 0.0}, {"member": "Fe", "note": "From above the atom relaxes as far as it does from below, so no barrier was found on the way in. What holds it back is the depth of its minimum. In r²SCAN+rVV10 the opening holds the atom 6.8 eV more tightly than the perfect sheet does, so getting away costs more than passing.", "r²SCAN+rVV10": 0.0}, {"member": "Co", "note": "From above the atom relaxes as far as it does from below, so no barrier was found on the way in. What holds it back is the depth of its minimum. In r²SCAN+rVV10 the opening holds the atom 6.9 eV more tightly than the perfect sheet does, so getting away costs more than passing.", "r²SCAN+rVV10": 0.0}, {"member": "Ni", "note": "From above the atom relaxes as far as it does from below, so no barrier was found on the way in. What holds it back is the depth of its minimum. In r²SCAN+rVV10 the opening holds the atom 6.7 eV more tightly than the perfect sheet does, so getting away costs more than passing.", "r²SCAN+rVV10": 0.0}, {"member": "Cu", "note": "From above the atom relaxes as far as it does from below, so no barrier was found on the way in. What holds it back is the depth of its minimum. In r²SCAN+rVV10 the opening holds the atom 5.4 eV more tightly than the perfect sheet does, so getting away costs more than passing.", "r²SCAN+rVV10": 0.0}, {"member": "Zn", "note": "From above the atom relaxes as far as it does from below, so no barrier was found on the way in. What holds it back is the depth of its minimum. In r²SCAN+rVV10 the opening holds the atom 4.0 eV more tightly than the perfect sheet does, so getting away costs more than passing.", "r²SCAN+rVV10": 0.0}, {"member": "Ga", "note": "From above the atom relaxes as far as it does from below, so no barrier was found on the way in. What holds it back is the depth of its minimum. In r²SCAN+rVV10 the opening holds the atom 4.4 eV more tightly than the perfect sheet does, so getting away costs more than passing.", "r²SCAN+rVV10": 0.0}, {"member": "Sr", "note": "In r²SCAN+rVV10 the opening holds the atom 4.8 eV more tightly than the perfect sheet does, so getting away costs more than passing.", "r²SCAN+rVV10": 3.8, "HSE06+rVV10": 3.81, "rev-vdW-DF2": 3.6, "RPBE": 3.5}, {"member": "Y", "note": "In r²SCAN+rVV10 the opening holds the atom 6.8 eV more tightly than the perfect sheet does, so getting away costs more than passing.", "r²SCAN+rVV10": 2.43, "HSE06+rVV10": 2.41, "rev-vdW-DF2": 2.35, "RPBE": 2.26}, {"member": "Zr", "note": "In r²SCAN+rVV10 the opening holds the atom 7.0 eV more tightly than the perfect sheet does, so getting away costs more than passing.", "r²SCAN+rVV10": 1.46, "HSE06+rVV10": 1.42, "rev-vdW-DF2": 1.39, "RPBE": 1.44}, {"member": "Nb", "note": "In r²SCAN+rVV10 the opening holds the atom 6.7 eV more tightly than the perfect sheet does, so getting away costs more than passing.", "r²SCAN+rVV10": 0.87, "HSE06+rVV10": 0.86, "rev-vdW-DF2": 0.74, "RPBE": 0.92}, {"member": "Mo", "note": "In r²SCAN+rVV10 the opening holds the atom 5.9 eV more tightly than the perfect sheet does, so getting away costs more than passing.", "r²SCAN+rVV10": 0.34, "HSE06+rVV10": 0.2, "rev-vdW-DF2": 0.49, "RPBE": 0.59}, {"member": "Ru", "note": "A negative barrier means that those single points put the top's structure under the landing's, so that they show no barrier at that structure. In r²SCAN+rVV10 the opening holds the atom 5.6 eV more tightly than the perfect sheet does, so getting away costs more than passing.", "r²SCAN+rVV10": 0.02, "HSE06+rVV10": -0.04, "rev-vdW-DF2": 0.09, "RPBE": 0.12}, {"member": "Rh", "note": "From above the atom relaxes as far as it does from below, so no barrier was found on the way in. What holds it back is the depth of its minimum. In r²SCAN+rVV10 the opening holds the atom 5.9 eV more tightly than the perfect sheet does, so getting away costs more than passing.", "r²SCAN+rVV10": 0.0}, {"member": "Pd", "note": "From above the atom relaxes as far as it does from below, so no barrier was found on the way in. What holds it back is the depth of its minimum. Another drop stopped further out, at a height of 1.9 Å and 4.6 eV higher in r²SCAN+rVV10, and the hop in from there wasn't climbed. In r²SCAN+rVV10 the opening holds the atom 4.8 eV more tightly than the perfect sheet does, so getting away costs more than passing.", "r²SCAN+rVV10": 0.0}, {"member": "Ag", "note": "In r²SCAN+rVV10 the opening holds the atom 2.2 eV more tightly than the perfect sheet does, so getting away costs more than passing.", "r²SCAN+rVV10": 0.2, "HSE06+rVV10": 0.38, "rev-vdW-DF2": 0.14, "RPBE": 0.31}, {"member": "Cd", "note": "In r²SCAN+rVV10 the opening holds the atom 1.9 eV more tightly than the perfect sheet does, so getting away costs more than passing.", "r²SCAN+rVV10": 0.72, "HSE06+rVV10": 0.68, "rev-vdW-DF2": 0.79, "RPBE": 0.91}, {"member": "In", "note": "In r²SCAN+rVV10 the opening holds the atom 3.1 eV more tightly than the perfect sheet does, so getting away costs more than passing.", "r²SCAN+rVV10": 1.24, "HSE06+rVV10": 1.01, "rev-vdW-DF2": 1.44, "RPBE": 1.66}, {"member": "Sn", "note": "In r²SCAN+rVV10 the opening holds the atom 4.9 eV more tightly than the perfect sheet does, so getting away costs more than passing.", "r²SCAN+rVV10": 3.31, "HSE06+rVV10": 3.17, "rev-vdW-DF2": 3.4, "RPBE": 3.59}, {"member": "Sb", "r²SCAN+rVV10": 3.48, "HSE06+rVV10": 3.53, "rev-vdW-DF2": 3.32, "RPBE": 3.3}, {"member": "Cs", "r²SCAN+rVV10": 8.32, "HSE06+rVV10": 8.43, "rev-vdW-DF2": 7.7, "RPBE": 7.72}, {"member": "Hf", "note": "In r²SCAN+rVV10 the opening holds the atom 7.9 eV more tightly than the perfect sheet does, so getting away costs more than passing.", "r²SCAN+rVV10": 1.35, "HSE06+rVV10": 1.37, "rev-vdW-DF2": 1.37, "RPBE": 1.43}, {"member": "W", "note": "In r²SCAN+rVV10 the opening holds the atom 7.0 eV more tightly than the perfect sheet does, so getting away costs more than passing.", "r²SCAN+rVV10": 0.41, "HSE06+rVV10": 0.29, "rev-vdW-DF2": 0.56, "RPBE": 0.67}, {"member": "Re", "note": "A negative barrier means that those single points put the top's structure under the landing's, so that they show no barrier at that structure. In r²SCAN+rVV10 the opening holds the atom 7.0 eV more tightly than the perfect sheet does, so getting away costs more than passing.", "r²SCAN+rVV10": 0.05, "HSE06+rVV10": -0.01, "rev-vdW-DF2": 0.09, "RPBE": 0.2}, {"member": "Ir", "note": "From above the atom relaxes as far as it does from below, so no barrier was found on the way in. What holds it back is the depth of its minimum. In r²SCAN+rVV10 the opening holds the atom 7.4 eV more tightly than the perfect sheet does, so getting away costs more than passing.", "r²SCAN+rVV10": 0.0}, {"member": "Pt", "note": "From above the atom relaxes as far as it does from below, so no barrier was found on the way in. What holds it back is the depth of its minimum. In r²SCAN+rVV10 the opening holds the atom 6.4 eV more tightly than the perfect sheet does, so getting away costs more than passing.", "r²SCAN+rVV10": 0.0}, {"member": "Au", "note": "From above the atom relaxes as far as it does from below, so no barrier was found on the way in. What holds it back is the depth of its minimum. In r²SCAN+rVV10 the opening holds the atom 3.1 eV more tightly than the perfect sheet does, so getting away costs more than passing.", "r²SCAN+rVV10": 0.0}, {"member": "Pb", "r²SCAN+rVV10": 4.99, "HSE06+rVV10": 5.02, "rev-vdW-DF2": 4.72, "RPBE": 4.68}, {"member": "Bi", "r²SCAN+rVV10": 3.86, "HSE06+rVV10": 3.88, "rev-vdW-DF2": 3.68, "RPBE": 3.59}], "agreement": {"margin": 0.1, "all methods": {"on_each_member's_sign": {"agree": 20, "disagree": 0, "too_close_to_tell": 3}, "on_each_pair's_order": {"agree": 229, "disagree": 5, "too_close_to_tell": 19}}, "HSE06+rVV10 against r²SCAN+rVV10": {"on_each_member's_sign": {"agree": 20, "disagree": 0, "too_close_to_tell": 3}, "on_each_pair's_order": {"agree": 237, "disagree": 2, "too_close_to_tell": 14}, "mean_difference": -0.0339, "mean_absolute_difference_as_percent_of_the_mean_size": 3.8, "mean_absolute_difference_in_changes_between_members_as_percent_of_their_mean_size": 4.8}, "rev-vdW-DF2 against r²SCAN+rVV10": {"on_each_member's_sign": {"agree": 21, "disagree": 0, "too_close_to_tell": 2}, "on_each_pair's_order": {"agree": 237, "disagree": 0, "too_close_to_tell": 16}, "mean_difference": -0.05, "mean_absolute_difference_as_percent_of_the_mean_size": 6.9, "mean_absolute_difference_in_changes_between_members_as_percent_of_their_mean_size": 9.1}, "RPBE against r²SCAN+rVV10": {"on_each_member's_sign": {"agree": 21, "disagree": 0, "too_close_to_tell": 2}, "on_each_pair's_order": {"agree": 237, "disagree": 3, "too_close_to_tell": 13}, "mean_difference": 0.00913, "mean_absolute_difference_as_percent_of_the_mean_size": 10.1, "mean_absolute_difference_in_changes_between_members_as_percent_of_their_mean_size": 12.6}}}, {"quantity": "the atom's binding energy in the deepest minimum that was found at the opening with the sheet's atoms in their places, from the free atom (positive where it binds), in eV", "methods_and_checks": ["Plane-wave PAW DFT in our DFT code, on a neutral, free-standing sheet. r²SCAN+rVV10 (in TaS₂ and NbS₂, rev-vdW-DF2) relaxed the minima and paths, which the learned potential PET-MAD-S 1.6 proposed, and the other functionals are single points at its structures. The barriers are unchecked, as we found no measured one for a metal's passage through a known opening. Against related measurements, mostly on supported sheets or bulk crystals, r²SCAN+rVV10 missed two of our marks. Taking a top under the free atom's energy plus 0.3 eV as passable, it gave 4 of 5 reported outcomes (3 of them inferred with DFT's help), but not the only one that was blocked, Au at bilayer silica. For K on graphene it gave a binding 46% (0.46 eV) stronger, and a height just over 7% lower, than those on graphite, against marks of 25% and 7%. It met our marks on 6 bond lengths in graphene's holes (1.2% off on average; 4 are EXAFS fits of N-doped carbon powders) and on adatoms' sites and magnetism (5 of 6 right, but not Co's site). The search can miss a lower path or minimum. A second one, with other random starts and twice the effort, moved 5 of 58 random cases' barriers by over 0.1 eV: one down by 0.4 eV (53%), and four up by 8 to 14%. Another learned potential led DFT to a barrier over 0.1 eV lower in 2 of 27 (by 4 to 5%), and to such a deeper minimum in 1 of 28 (by 7% of its binding). Cells about twice as large moved 10 barriers by 0.05 eV on average (1.5% of their mean, but 45% of the smallest), and their binding energies by up to 7%, though the cases that depend most on the k-mesh weren't among them. In 4 cases VASP, on the same structures, differed by up to 0.02 eV in the barrier (at most 8%) and up to 0.13 eV in the binding energy (29% of that one)."], "members": [{"member": "Li", "r²SCAN+rVV10": 5.31, "HSE06+rVV10": 5.29, "rev-vdW-DF2": 5.11, "RPBE": 4.72}, {"member": "Na", "r²SCAN+rVV10": 3.61, "HSE06+rVV10": 3.49, "rev-vdW-DF2": 3.29, "RPBE": 2.88}, {"member": "Mg", "r²SCAN+rVV10": 6.11, "HSE06+rVV10": 5.93, "rev-vdW-DF2": 5.45, "RPBE": 4.76}, {"member": "Al", "r²SCAN+rVV10": 8.15, "HSE06+rVV10": 8.02, "rev-vdW-DF2": 7.66, "RPBE": 6.84}, {"member": "K", "r²SCAN+rVV10": 3.44, "HSE06+rVV10": 3.33, "rev-vdW-DF2": 3.16, "RPBE": 2.63}, {"member": "Ca", "r²SCAN+rVV10": 6.6, "HSE06+rVV10": 6.24, "rev-vdW-DF2": 6.11, "RPBE": 5.32}, {"member": "Sc", "r²SCAN+rVV10": 8.63, "HSE06+rVV10": 8.3, "rev-vdW-DF2": 8.35, "RPBE": 7.41}, {"member": "Ti", "r²SCAN+rVV10": 8.24, "HSE06+rVV10": 8.01, "rev-vdW-DF2": 8.41, "RPBE": 7.42}, {"member": "V", "r²SCAN+rVV10": 7.94, "HSE06+rVV10": 7.71, "rev-vdW-DF2": 7.9, "RPBE": 6.92}, {"member": "Cr", "r²SCAN+rVV10": 7.06, "HSE06+rVV10": 6.92, "rev-vdW-DF2": 6.9, "RPBE": 5.91}, {"member": "Mn", "r²SCAN+rVV10": 6.68, "HSE06+rVV10": 5.95, "rev-vdW-DF2": 6.65, "RPBE": 5.72}, {"member": "Fe", "r²SCAN+rVV10": 7.45, "HSE06+rVV10": 6.81, "rev-vdW-DF2": 7.38, "RPBE": 6.35}, {"member": "Co", "r²SCAN+rVV10": 7.69, "HSE06+rVV10": 7.0, "rev-vdW-DF2": 7.78, "RPBE": 6.65}, {"member": "Ni", "r²SCAN+rVV10": 7.89, "HSE06+rVV10": 7.25, "rev-vdW-DF2": 7.8, "RPBE": 6.74}, {"member": "Cu", "r²SCAN+rVV10": 6.04, "HSE06+rVV10": 5.55, "rev-vdW-DF2": 5.24, "RPBE": 4.37}, {"member": "Zn", "r²SCAN+rVV10": 4.18, "HSE06+rVV10": 4.07, "rev-vdW-DF2": 3.39, "RPBE": 2.57}, {"member": "Ga", "r²SCAN+rVV10": 5.36, "HSE06+rVV10": 5.33, "rev-vdW-DF2": 4.79, "RPBE": 3.89}, {"member": "Sr", "r²SCAN+rVV10": 6.09, "HSE06+rVV10": 5.81, "rev-vdW-DF2": 5.55, "RPBE": 4.79}, {"member": "Y", "r²SCAN+rVV10": 8.57, "HSE06+rVV10": 8.53, "rev-vdW-DF2": 8.26, "RPBE": 7.26}, {"member": "Zr", "r²SCAN+rVV10": 8.84, "HSE06+rVV10": 8.99, "rev-vdW-DF2": 8.94, "RPBE": 7.8}, {"member": "Nb", "r²SCAN+rVV10": 7.97, "HSE06+rVV10": 7.98, "rev-vdW-DF2": 8.2, "RPBE": 7.0}, {"member": "Mo", "r²SCAN+rVV10": 6.22, "HSE06+rVV10": 6.27, "rev-vdW-DF2": 6.54, "RPBE": 5.28}, {"member": "Ru", "r²SCAN+rVV10": 7.07, "HSE06+rVV10": 6.92, "rev-vdW-DF2": 7.29, "RPBE": 5.88}, {"member": "Rh", "r²SCAN+rVV10": 7.25, "HSE06+rVV10": 6.9, "rev-vdW-DF2": 7.54, "RPBE": 6.04}, {"member": "Pd", "r²SCAN+rVV10": 6.36, "HSE06+rVV10": 5.86, "rev-vdW-DF2": 5.92, "RPBE": 4.57}, {"member": "Ag", "r²SCAN+rVV10": 2.53, "HSE06+rVV10": 2.22, "rev-vdW-DF2": 2.1, "RPBE": 0.92}, {"member": "Cd", "r²SCAN+rVV10": 2.09, "HSE06+rVV10": 2.01, "rev-vdW-DF2": 1.53, "RPBE": 0.69}, {"member": "In", "r²SCAN+rVV10": 4.07, "HSE06+rVV10": 3.9, "rev-vdW-DF2": 3.74, "RPBE": 2.89}, {"member": "Sn", "r²SCAN+rVV10": 5.36, "HSE06+rVV10": 5.29, "rev-vdW-DF2": 5.22, "RPBE": 4.25}, {"member": "Sb", "r²SCAN+rVV10": 3.59, "HSE06+rVV10": 3.62, "rev-vdW-DF2": 3.7, "RPBE": 2.6}, {"member": "Cs", "r²SCAN+rVV10": 3.41, "HSE06+rVV10": 3.33, "rev-vdW-DF2": 3.13, "RPBE": 2.52}, {"member": "Hf", "r²SCAN+rVV10": 9.51, "HSE06+rVV10": 9.36, "rev-vdW-DF2": 9.05, "RPBE": 7.99}, {"member": "W", "r²SCAN+rVV10": 7.61, "HSE06+rVV10": 7.58, "rev-vdW-DF2": 7.87, "RPBE": 6.52}, {"member": "Re", "r²SCAN+rVV10": 7.16, "HSE06+rVV10": 6.98, "rev-vdW-DF2": 6.92, "RPBE": 5.7}, {"member": "Ir", "r²SCAN+rVV10": 8.57, "HSE06+rVV10": 8.49, "rev-vdW-DF2": 8.7, "RPBE": 7.15}, {"member": "Pt", "r²SCAN+rVV10": 8.19, "HSE06+rVV10": 8.02, "rev-vdW-DF2": 7.93, "RPBE": 6.49}, {"member": "Au", "r²SCAN+rVV10": 3.64, "HSE06+rVV10": 3.37, "rev-vdW-DF2": 3.25, "RPBE": 1.9}, {"member": "Pb", "r²SCAN+rVV10": 4.7, "HSE06+rVV10": 4.65, "rev-vdW-DF2": 4.65, "RPBE": 3.68}, {"member": "Bi", "r²SCAN+rVV10": 2.85, "HSE06+rVV10": 2.9, "rev-vdW-DF2": 3.08, "RPBE": 1.96}], "agreement": {"margin": 0.1, "all methods": {"on_each_member's_sign": {"agree": 39, "disagree": 0}, "on_each_pair's_order": {"agree": 661, "disagree": 36, "too_close_to_tell": 44}}, "HSE06+rVV10 against r²SCAN+rVV10": {"on_each_member's_sign": {"agree": 39, "disagree": 0}, "on_each_pair's_order": {"agree": 693, "disagree": 6, "too_close_to_tell": 42}, "mean_difference": -0.201, "mean_absolute_difference_as_percent_of_the_mean_size": 3.5, "mean_absolute_difference_in_changes_between_members_as_percent_of_their_mean_size": 10.1}, "rev-vdW-DF2 against r²SCAN+rVV10": {"on_each_member's_sign": {"agree": 39, "disagree": 0}, "on_each_pair's_order": {"agree": 690, "disagree": 12, "too_close_to_tell": 39}, "mean_difference": -0.194, "mean_absolute_difference_as_percent_of_the_mean_size": 4.9, "mean_absolute_difference_in_changes_between_members_as_percent_of_their_mean_size": 15.4}, "RPBE against r²SCAN+rVV10": {"on_each_member's_sign": {"agree": 39, "disagree": 0}, "on_each_pair's_order": {"agree": 684, "disagree": 16, "too_close_to_tell": 41}, "mean_difference": -1.21, "mean_absolute_difference_as_percent_of_the_mean_size": 19.4, "mean_absolute_difference_in_changes_between_members_as_percent_of_their_mean_size": 14.6}}}]}